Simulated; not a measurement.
{"formula": "La4SbTe2Se", "space_group": "P2/m", "property": "lattice thermal conductivity", "of": {"temperature_K": 300}, "method": {"name": "the phonons' Boltzmann equation with three-phonon, four-phonon and isotope scattering but none by electrons, and wave-like tunnelling between branches, on forces from r²SCAN+rVV10", "program": "The DFT code, phono3py 4.13 and FourPhonon 1.3, with our own scripts for the force constants", "known_error": "In our test on six metals, against the lattice's part in published calculations that have the electrons' scattering, three came within 15% and three were about 2 to 4 times too high, and four carbides and nitrides that we checked for their high values were 4 to 9 times too high."}, "notes": ["Te and Se are ordered here on sites with like surroundings, over which a real sample may mix them at random. The conductivity is the ordered model's. Scattering by disorder is left out, so the disordered alloy's may be several times lower, above all where it mixes unlike masses.", "The conductivity is a mean over directions, for the perfect lattice as it is at 0 K, whether or not that survives to this temperature.", "The force constants were fitted to the forces in 178 randomly displaced supercells, without the long-range forces of Born charges, which need a gap.", "The strongest bonds set the cubic forces' share, which says little of a loosely held atom.", "The carriers' medians are weighted by the heat that each mode carries, and that of the free path needn't be the product of the other two. These medians follow whichever modes still carry the heat, so more scattering can raise them.", "Branches are counted from the lowest at each wavevector.", "The phonons' mesh has 1,377 wavevectors, and a listed mode's share of the heat is that of all its equivalent wavevectors together. The modes nearest Γ also stand for the longer waves that the mesh misses, so their shares, and those of the lowest frequencies, depend on the mesh.", "Tunnelling between branches is in the conductivity, and is left out of the shares of the heat and of the medians. Tunnelling isn't calculated again for any figure in grains, with one isotope or without four-phonon scattering.", "The grains' walls are taken to scatter every phonon.", "The heat capacity and the diffusivity too are the vibrations' alone.", "The supercells' electrons are smeared by 0.2 eV, which weakens any anomaly that comes from the Fermi surface.", "Wavevectors q are in the reciprocal axes of the conventional cell.", "The values leave out spin–orbit coupling."], "caution": "Some of these results are doubtful; see the notes after them.", "values": {"conductivity_W_per_m_K": 15, "conductivity_by_axis_W_per_m_K": {"a": 15, "b": 16, "c": 15}, "isotopically_pure_conductivity_W_per_m_K": 16, "conductivity_in_100_nm_grains_W_per_m_K": 9.2, "lattice_thermal_diffusivity_mm2_per_s": 12, "isochoric_heat_capacity_MJ_per_m3_K": 1.24, "heat_carriers": {"median_free_path_nm": 60, "median_speed_km_per_s": 2.2, "median_lifetime_ps": 25, "percent_of_heat_capacity_that_carries_half_the_heat": 6.1}, "frequency_below_which_heat_is_carried_cm-1": {"50%": 55, "90%": 99}, "percent_of_heat_by_frequency_cm-1": {"0 to 20": 10, "20 to 40": 19, "40 to 60": 30, "60 to 80": 19, "80 to 100": 14, "100 to 120": 5, "over 120": 3}, "percent_of_heat_by_branch": {"1": 25, "2": 19, "3": 15, "4": 6, "5": 5, "6": 4, "7 to 24": 26}, "modes_that_carry_the_most_heat": [{"branch": 3, "at": "q = (1/9, 0, 0)", "equivalent_wavevectors": 2, "frequency_cm-1": 18, "speed_km_per_s": 3.6, "lifetime_ps": 220, "percent_of_heat": 0.8}, {"branch": 1, "at": "q = (0, 1/17, 0)", "equivalent_wavevectors": 2, "frequency_cm-1": 7, "speed_km_per_s": 1.6, "lifetime_ps": 1100, "percent_of_heat": 0.8}, {"branch": 3, "at": "q = (0, 0, 1/9)", "equivalent_wavevectors": 2, "frequency_cm-1": 18, "speed_km_per_s": 3.5, "lifetime_ps": 200, "percent_of_heat": 0.7}, {"branch": 1, "at": "q = (1/9, 1/17, 0)", "equivalent_wavevectors": 4, "frequency_cm-1": 11, "speed_km_per_s": 1.6, "lifetime_ps": 540, "percent_of_heat": 0.7}, {"branch": 1, "at": "q = (0, 1/17, 1/9)", "equivalent_wavevectors": 4, "frequency_cm-1": 11, "speed_km_per_s": 1.6, "lifetime_ps": 520, "percent_of_heat": 0.7}, {"branch": 2, "at": "q = (1/9, 0, −1/9)", "equivalent_wavevectors": 2, "frequency_cm-1": 9, "speed_km_per_s": 1.6, "lifetime_ps": 740, "percent_of_heat": 0.6}, {"branch": 1, "at": "q = (1/9, 0, −1/9)", "equivalent_wavevectors": 2, "frequency_cm-1": 9, "speed_km_per_s": 1.6, "lifetime_ps": 740, "percent_of_heat": 0.6}, {"branch": 3, "at": "q = (0, 1/17, 0)", "equivalent_wavevectors": 2, "frequency_cm-1": 17, "speed_km_per_s": 3.9, "lifetime_ps": 120, "percent_of_heat": 0.5}], "heat_capacity_weighted_anharmonic_linewidth_percent_of_frequency": 0.63, "cubic_forces_at_classical_thermal_displacements_percent_of_harmonic": 18, "four_phonon_percent_of_heat_carrying_phonons_scattering": 13, "tunnelling_percent_of_conductivity": 1}, "structure": {"cell": {"a": 7.79, "b": 4.501, "c": 7.883, "beta": 109.26}, "sites": [["La", "2m", 0.2646, 0, 0.7697], ["La", "2n", 0.2536, 0.5, 0.2368], ["Sb", "1a", 0, 0, 0], ["Te", "1f", 0, 0.5, 0.5], ["Te", "1g", 0.5, 0, 0.5], ["Se", "1e", 0.5, 0.5, 0]], "relaxed_in": "r²SCAN+rVV10", "starting_structure": "a calculated one from the Alexandria database"}, "ground_state": {"method": "r²SCAN+rVV10", "program": "dft", "energy_above_hull_meV_per_atom": 14, "magnetic_order": "none"}, "notes_on_the_results": {"notes": ["Its phonons live so long that scattering by electrons, which is left out, may well dominate. So the conductivity may be several times too high, and fall too fast with temperature.", "In r²SCAN+rVV10 the crystal has no gap, or one of under 0.1 eV. Heat that electrons carry, which is most of a good metal's, is left out, and so is their scattering of phonons. In our test, InAs, InSb and black phosphorus, whose calculated gaps are under 0.1 eV, came within 13% of their measured conductivities. Cu, TiC and θ-TaN came within 15% of the lattice's part in published calculations that have that scattering, but W was 4 times as high. Al was about 2 to 3.5 times as high as published even without it.", "The conductivity would be 19% higher without four-phonon scattering, and 3% lower in the relaxation-time approximation.", "Our own correction for the longest sound waves, which phono3py's mesh samples poorly, gives 4% of the conductivity.", "A separate calculation of its harmonic spectrum, by frozen waves, found no imaginary mode at its own wavevectors."]}, "run_times": {"this_property": ["Drawing of randomly displaced supercells: 1 s on 4 vCPUs (Intel Xeon).", "r²SCAN+rVV10 single point, 182 runs: from 31 s (24 atoms, 18 k-points) to 3.8 min (40 atoms, 36 k-points) on 16 vCPUs, summing to 4.2 h.", "phono3py and FourPhonon, phonon Boltzmann transport with three-phonon scattering and randomly sampled four-phonon processes, after a fit of force constants to given forces (8 atoms, 1,377 three-phonon q-points): 6.5 min on 16 vCPUs (AMD EPYC).", "Together these used 69 vCPU-hours."]}}